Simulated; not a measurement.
{"formula": "Pr21Fe8C12Bi7", "space_group": "Fm-3m", "property": "altermagnetism and spin splitting", "method": {"name": "r²SCAN", "program": "our DFT code", "known_error": "Its classing of a given order agreed with a second analysis for all 137 antiferromagnets in our tests, so it is as sure as the calculated order and structure."}, "notes": ["The class leaves out the moments of the 4f electrons that are held in the core, and so holds only while those have no order of their own.", "The values leave out spin–orbit coupling.", "The remaining notes are on the crystal's structure and ground state.", "Pr is calculated as trivalent, with its 4f electrons held in the core, so their moment and levels are left out. Its PAW file is pslibrary's, regenerated with an added f projector that was set by agreement with VASP.", "r²SCAN can give a metal moments that are too large, or that the real one lacks, and can choose the wrong order."], "caution": "The crystal's structure or ground state is in some doubt; see the notes after the results.", "structure": {"cell": {"a": 16.413}, "sites": [["Pr", "4a", 0, 0, 0], ["Pr", "32f", 0.138, 0.138, 0.138], ["Pr", "48i", 0.5, 0.171, 0.171], ["Fe", "32f", 0.3063, 0.3063, 0.3063], ["C", "48g", 0.1077, 0.25, 0.25], ["Bi", "4b", 0.5, 0.5, 0.5], ["Bi", "24e", 0.2085, 0, 0]], "relaxed_in": "r²SCAN", "starting_structure": "a measured one from the Crystallography Open Database"}, "values": {"is_altermagnet_without_4f_moments": false, "largest_spin_moment_within_a_sphere_without_4f_moments_μB": 1.84, "best_other_order_less_best_altermagnet_meV_per_magnetic_atom": -5.4}, "ground_state": {"method": "r²SCAN", "program": "our DFT code", "energy_above_hull_meV_per_atom": 0, "magnetic_order_without_4f_moments": "antiferromagnetic"}, "notes_on_the_results": {"notes": ["In the calculated order, spins are opposed in 2/3 of the Fe–Fe pairs at 2.61 Å. The real crystal's pattern can be another.", "It isn't an altermagnet, since an inversion takes one spin's atoms to the other's, which makes the two spins' bands the same at every k-point. Of the orders that were searched, the best altermagnet lies 5.4 meV per Fe higher. That compares the best order of each sort on the structure and k-points of the search's rougher runs, and so leaves out what each gains by relaxing. The two oppose about the same shares of the near pairs of spins, so a list of orders by those shares may show them as one.", "The remaining notes are on the crystal's structure and ground state.", "In its magnetic order, a distortion strains the crystal by up to 0.2% and shifts atoms by up to 0.01 Å, which is averaged out in the structure that is given."]}}